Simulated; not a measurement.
{"formula": "La2Co2In", "space_group": "Immm", "property": "orbital make-up of the electronic states", "method": {"name": "r²SCAN, with Löwdin's projections of the states", "program": "our DFT code", "known_error": "In our tests on 61 crystals, our DFT code and VASP agreed within 0.05 eV on a centre and 1 point on a share nine times in ten, but another choice of orbitals often changes a share by 10 to 60% of itself, and typically moves a centre by 0.1 eV, or by 0.3 for an early metal's d and 0.7 for a metal's p."}, "notes": ["Our DFT code projects the states on free atoms' orbitals, made orthogonal by Löwdin's method, and our own script averages over energy, so counts and shares are approximate.", "A shell's centre is the mean energy of the middle 80% of its filled states, over all its element's atoms, and its marks are the means around their 10% and 90% points. Its count includes its share of the bonds, so a formally empty shell has one too.", "Energies are from the Fermi level, and states are counted down to −12 eV, or −17 for La 5d, In 5s and In 5p. A shell may have gaps between its marks, so its centre is a mean and needn't be a level. Weight in a distant band can pull a mark far out, and the centre too.", "Densities of states are of both spins, and are converged to about 5%, except beside narrow peaks and in dips. Those at the Fermi level are averaged over about 0.1 eV, so beside a steep edge they take in its tail.", "The rest of the states lies in shells that aren't named, such as most elements' outer s, or in no orbital, as between the atoms. Most metals' empty p shells aren't projected on, so their neighbours' counts and shares take in part of that weight.", "The d shell of La is wide enough to take in part of the neighbours' states, so its weight in the filled states and at the Fermi level can be too high.", "The f shell of La is empty in the free atom, so its count is mixed in from other states, and its weight in the filled states and at the Fermi level depends much on the projection.", "These states are calculated without spin–orbit coupling, which would split In 5p.", "The remaining notes are on the crystal's structure and ground state.", "r²SCAN puts the magnetic metals Cr, Fe and Co too low in energy beside many of their compounds, so one that has been made can seem unstable, most of all where that element is among its competing phases.", "r²SCAN can give a metal moments that are too large, or that the real one lacks, and can choose the wrong order."], "caution": "The crystal's structure or ground state is in some doubt; see the notes after the results.", "values": {"filled_shells": {"La 5d": {"electrons_per_atom": 2.3, "centre_eV": -1.82, "lower_mark_eV": -4.6, "upper_mark_eV": -0.3}, "La 4f": {"electrons_per_atom": 0.2, "centre_eV": -1.26, "lower_mark_eV": -3.0, "upper_mark_eV": -0.2}, "Co 3d": {"electrons_per_atom": 7.8, "centre_eV": -1.97, "lower_mark_eV": -3.3, "upper_mark_eV": -0.7}, "In 5s": {"electrons_per_atom": 1.2, "centre_eV": -5.74, "lower_mark_eV": -6.6, "upper_mark_eV": -2.5}, "In 5p": {"electrons_per_atom": 2.3, "centre_eV": -1.9, "lower_mark_eV": -4.0, "upper_mark_eV": -0.3}}, "states_at_the_fermi_level_per_eV_per_atom": 0.96, "mean_states_per_eV_per_atom_in_ranges_from_the_fermi_level": {"−1.5 to 0 eV": 1.14, "−0.3 to 0 eV": 1.0, "0 to 0.3 eV": 0.86, "0 to 1.5 eV": 1.05}, "shares_at_the_fermi_level_percent": {"Co 3d": 37, "La 5d": 34, "In 5p": 14, "La 4f": 4, "In 5s": 1, "the rest": 9}, "states_at_the_fermi_level_per_eV_per_atom_of_its_element": {"La 5d": 0.82, "La 4f": 0.11, "Co 3d": 0.9, "In 5s": 0.035, "In 5p": 0.7}}, "structure": {"cell": {"a": 4.276, "b": 5.771, "c": 9.371}, "sites": [["La", "4i", 0, 0, 0.3023], ["Co", "4g", 0, 0.3091, 0], ["In", "2b", 0, 0.5, 0.5]], "relaxed_in": "r²SCAN", "starting_structure": "a guess, made by putting other elements into a known structure and scaling its cell"}, "ground_state": {"method": "r²SCAN", "program": "our DFT code", "energy_above_hull_meV_per_atom": 153, "magnetic_order": "antiferromagnetic", "kind_of_order_is_decided_in_this_method": false}, "notes_on_the_results": {"notes": ["Within 1.5 eV of the Fermi level the density of states, per eV and atom and averaged over about 0.1 eV, is highest (1.88) at the lower end of that range. Within 1.5 eV of the Fermi level it is lowest (0.78) at +0.40 eV.", "The remaining notes are on the crystal's structure and ground state.", "Another structure of this formula, one from Alexandria in space group Cmmm, lies 91 meV per atom below the crystal.", "The magnetic order is undecided, since the lowest states are too close to rank with confidence.", "In its magnetic order, a distortion strains the crystal by up to 1.1% and shifts atoms by up to 0.04 Å, which is averaged out in the structure that is given."]}, "run_times": {"this_property": ["Our DFT code, r²SCAN single point with density of states (10 atoms, 245 k-points, 1,440-point k-mesh for the density of states, spin-polarised): 3.1 min on 16 vCPUs (Intel Xeon)."]}}